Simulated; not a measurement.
{"formula": "Ni20AlB14", "space_group": "Fm-3m", "property": "pair of antisites", "of": {"defect": "B and Ni on each other's sites", "charge": 0}, "method": {"name": "r²SCAN supercell, relaxed in a fixed cell", "program": "dft", "known_error": "It wasn't checked against measurement; in our tests larger cells changed it by up to 0.52 eV, and may change it by more where the two atoms aren't neighbours or leave their sites."}, "notes": ["Two nearby atoms of unlike elements, from among Al, B and Ni, were exchanged in a supercell of 140 atoms that repeats every 10.6 Å, and all atoms were relaxed in the fixed cell.", "An element's sites are numbered in the order in which the structure lists them."], "structure": {"cell": {"a": 10.579}, "sites": [["Ni", "32f", 0.3784, 0.3784, 0.3784], ["Ni", "48h", 0, 0.1672, 0.1672], ["Al", "4a", 0, 0, 0], ["B", "24e", 0.2765, 0, 0], ["B", "32f", 0.1895, 0.1895, 0.1895]], "relaxed_in": "r²SCAN", "starting_structure": "a calculated one from the Materials Project"}, "values": {"energy_to_exchange_two_nearby_atoms_eV": 1.89}, "ground_state": {"method": "r²SCAN", "program": "dft", "energy_above_hull_meV_per_atom": 32, "magnetic_order": "none"}, "notes_on_the_results": {"notes": ["The cheapest pair that stays exchanged is B2–Ni2 (2.03 Å), whose exchange takes 1.89 eV.", "The mean distance to the atoms that were nearest to each site goes from 1.81 to 2.17 Å with Ni on B2's site (3 B, which end at 2.02 to 2.24 Å) and from 2.07 to 1.90 Å with B on Ni2's site (3 B and 1 Ni, which end at 1.68 to 2.02 Å). The distances that shorten by 0.4 Å or more, to under 3.6 Å, are 1 Ni–Ni from 2.94 to 2.41 Å, 2 B–Ni from 2.98 to 2.25 Å, 1 Al–Ni from 3.47 to 3.02 Å, 2 Ni–Ni from 3.92 to 3.25 Å, 2 Ni–Ni from 4.28 to 3.59 Å, 1 B–B from 2.94 to 2.53 Å and 4 more, which may include new bonds. In all, 1 B and 1 Ni move by 0.6 to 0.8 Å.", "A learned potential (PET-OMat) gave DFT its first guesses, and found no other low minimum by pushing the atoms around this pair, leaving aside any in which it goes back. Also relaxed: Al–Ni2 (2.50 Å), 0.21 eV higher; Al–Ni1 (4.40 Å), 0.26 eV higher; B1–Ni2 (2.11 Å), 0.32 eV higher; B2–Ni1 (3.46 Å) from a pushed guess, 0.89 eV higher; B2–Ni1 (3.92 Å), 1.21 eV higher; B2–Ni1 (3.46 Å) from its first guess, 1.43 eV higher. Part of that comparison is only on the relaxation's coarser k-points. B2–Ni1 (2.24 Å) and B1–Ni1 (2.11 Å) don't count, since on relaxing one of the two atoms goes back to its own site. Further pairs were relaxed only with that potential, which puts Al–B1 (2.93 Å), B1–Ni1 (4.08 Å), Al–B2 (3.47 Å) and B1–Ni1 (4.51 Å) higher, though it can misrank them."]}, "run_times": {"this_property": ["Choice of a supercell, 2 runs: 2 s each on 16 vCPUs.", "The learned potential PET-OMat, relaxations of a supercell with an antisite pair, 2 runs (140 atoms): 96 s (8 defect positions) and 2.9 min (4 defect positions) on 16 vCPUs (AMD EPYC).", "r²SCAN relaxation in a fixed cell, 12 runs (140 atoms, 3×3×3 k-mesh): from 77 s to 18 min (both of those: 5 steps) on 16 vCPUs, summing to 68 min.", "r²SCAN relaxation in a fixed cell, 2 runs (140 atoms, 3×3×3 k-mesh): 15 s (8 steps) and 17 s (spin-polarised, 3 steps) on one H100 GPU.", "r²SCAN single point, 6 runs (140 atoms): from 11 s (3×3×3 k-mesh, spin-polarised) to 15 s (128 k-points) on one H100 GPU, summing to 75 s.", "r²SCAN single point, 2 runs (35 atoms): 11 s (108 k-points) and 36 s (8×8×8 k-mesh) on 4 vCPUs (Intel Xeon 6975P-C).", "r²SCAN single point, 14 runs (140 atoms): from 1.9 min to 11 min (both of those: 3×3×3 k-mesh, spin-polarised) on 16 vCPUs, summing to 84 min.", "Together these used 42 vCPU-hours and 1.8 min of an H100.", "Its runs, timed or not, include those on the perfect crystal."]}}